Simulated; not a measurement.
{"formula": "ScZr3", "space_group": "P6_3/mmc", "property": "plasma frequency and Fermi velocity", "method": {"name": "r²SCAN", "program": "The DFT code and BoltzTraP2 26.3.1", "known_error": "In our tests on 28 metals, its plasma frequencies missed the measured ones by 13% in the median and were mostly too high, most of all in the magnets Fe and FeSn, at 1.7 and 2.6 times the measured."}, "notes": ["BoltzTraP2 interpolated the bands from 11100 irreducible k-points. The sums over the Fermi surface are at 300 K, without spin–orbit coupling. The plasma frequency is Drude's, unscreened. All electrons are taken to have one mean free path λ, which isn't calculated. Correlations that make electrons heavier are left out."], "structure": {"cell": {"a": 6.519, "c": 5.121}, "sites": [["Sc", "2c", "1/3", "2/3", 0.25], ["Zr", "6h", 0.8326, 0.6652, 0.25]], "relaxed_in": "r²SCAN", "starting_structure": "a calculated one from the Materials Project"}, "values": {"plasma_frequency_eV": 3.13, "rms_fermi_velocity_1e5_m_per_s": 3.49, "resistivity_times_mean_free_path_1e-16_ohm_m2": 19.3, "lowest_plasma_frequency_eV": 3.09, "highest_plasma_frequency_eV": 3.2, "resistivity_times_mean_free_path_along_best_axis_1e-16_ohm_m2": 16.4, "resistivity_times_mean_free_path_along_worst_axis_1e-16_ohm_m2": 21.1}, "ground_state": {"method": "r²SCAN", "program": "dft", "energy_above_hull_meV_per_atom": 7, "magnetic_order": "none"}, "notes_on_the_results": {"notes": ["The plasma frequency is 3.09 eV in the ab plane and 3.20 along c, with a root mean square of 3.13. On their own k-mesh, these sums have 0.73 states per eV and atom at the Fermi level.", "The resistivity times λ is 21.1 × 10⁻¹⁶ Ω m² in the ab plane and 16.4 along c, with a harmonic mean of 19.3."]}, "run_times": {"this_property": ["r²SCAN single point with band energies, 2 runs (8 atoms, 288 k-points): 14 s (bands at 40 k-points) and 19 s (bands at 98 k-points) on 4 vCPUs (AMD EPYC).", "r²SCAN single point with band energies, 18 runs (8 atoms, 288 k-points): from 10 s (bands at 240 k-points) to 50 s (bands at 1,850 k-points) on 16 vCPUs, summing to 8.3 min.", "BoltzTraP2, band interpolation and Boltzmann transport, 5 runs (8 atoms, 10 bands): from 3 s (40 irreducible k-points) to 18 s (1,520 irreducible k-points) on 4 vCPUs (AMD EPYC), summing to 32 s.", "BoltzTraP2, band interpolation and Boltzmann transport, 2 runs (8 atoms, 10 bands): 2.3 min (4,004 irreducible k-points) and 14 min (11,100 irreducible k-points) on 32 vCPUs (AMD EPYC).", "Together these used 11 vCPU-hours."]}}